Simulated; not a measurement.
{"formula": "Ta2WCr", "space_group": "P4/mmm", "property": "plasma frequency and Fermi velocity", "method": {"name": "r²SCAN", "program": "The DFT code and BoltzTraP2 26.3.1", "known_error": "In our tests on 28 metals, its plasma frequencies missed the measured ones by 13% in the median and were mostly too high, most of all in the magnets Fe and FeSn, at 1.7 and 2.6 times the measured."}, "notes": ["BoltzTraP2 interpolated the bands from 180 irreducible k-points. The sums over the Fermi surface are at 300 K, without spin–orbit coupling. The plasma frequency is Drude's, unscreened. All electrons are taken to have one mean free path λ, which isn't calculated. Correlations that make electrons heavier are left out.", "These are the figures of the magnetic order that is given, and can change much with that order.", "The remaining notes are on the crystal's structure and ground state.", "r²SCAN puts the magnetic metals Cr, Fe and Co too low in energy beside many of their compounds, so one that has been made can seem unstable, most of all where that element is among its competing phases.", "r²SCAN can give a metal moments that are too large, or that the real one lacks, and can choose the wrong order."], "values": {"plasma_frequency_eV": 6.02, "rms_fermi_velocity_1e5_m_per_s": 5.37, "resistivity_times_mean_free_path_1e-16_ohm_m2": 7.85, "lowest_plasma_frequency_eV": 4.58, "highest_plasma_frequency_eV": 6.62, "resistivity_times_mean_free_path_along_best_axis_1e-16_ohm_m2": 6.4, "resistivity_times_mean_free_path_along_worst_axis_1e-16_ohm_m2": 14.4}, "structure": {"cell": {"a": 3.168, "c": 6.326}, "sites": [["Ta", "2g", 0, 0, 0.2582], ["W", "1c", 0.5, 0.5, 0], ["Cr", "1d", 0.5, 0.5, 0.5]], "relaxed_in": "r²SCAN", "starting_structure": "a calculated one from the Alexandria database"}, "ground_state": {"method": "r²SCAN", "program": "dft", "energy_above_hull_meV_per_atom": 77, "magnetic_order": "antiferromagnetic"}, "notes_on_the_results": {"notes": ["The plasma frequency is 6.62 eV in the ab plane and 4.58 along c, with a root mean square of 6.02. On their own k-mesh, these sums have 0.76 states per eV and atom at the Fermi level.", "The resistivity times λ is 6.40 × 10⁻¹⁶ Ω m² in the ab plane and 14.4 along c, with a harmonic mean of 7.85."]}, "run_times": {"this_property": ["r²SCAN single point with band energies, 3 runs (8 atoms, 1,734 k-points, spin-polarised): from 20 s (bands at 180 k-points) to 35 s (bands at 320 k-points) on 16 vCPUs (AMD EPYC), summing to 82 s.", "BoltzTraP2, band interpolation and Boltzmann transport, 2 runs (8 atoms, 18 bands): 10 s (77 irreducible k-points) and 10 s (180 irreducible k-points) on 4 vCPUs (Intel Xeon).", "Together these used 23 vCPU-minutes."]}}